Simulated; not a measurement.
{"series": "Asymmetric high-angle grain boundaries in TiSi2 (C54)", "what_changes": "the misorientation and the plane, drawn at random from those that fit a small cell, and not from a real film's", "about": "These values are gathered from the members' own records, and the series may have further members that aren't given here. A pair of members is compared in the methods that have both. The methods disagree on it if two put it in opposite orders, each by more than any stated margin, and it's otherwise too close to tell if one is within that margin. Signs are counted likewise. A percentage is null where the mean size is within the margin. Agreement between methods doesn't show that they're right.", "quantities": [{"quantity": "the specific resistance at 300 K, in fΩ m²", "methods_and_checks": ["Plane-wave DFT, of one flat boundary in a small repeat, which r²SCAN relaxed from learned potentials' proposals. A resistance is from the Landauer transmission, and leaves out the perfect crystals' ballistic one. We found no usable measurement of the resistance of a boundary or fault in such a compound. On elemental metals' clean boundaries this method missed its lab check, as in earlier studies, since real polycrystals resisted up to several times as much. These energies haven't been compared with measurements."], "members": [{"member": "asymmetric 22° boundary (-1 0 -5)/(1 0 2)", "r²SCAN": 1.86, "PBEsol": 1.88, "LAK": 1.85}, {"member": "asymmetric 30° boundary (-1 -5 7)/(1 -7 5)", "r²SCAN": 2.03, "PBEsol": 2.03, "LAK": 2.01}, {"member": "asymmetric 31° boundary (-1 1 -5)/(2 -1 4)", "r²SCAN": 2.08, "PBEsol": 2.08, "LAK": 2.05}, {"member": "asymmetric 38° boundary (-1 0 -2)/(-3 0 -1)", "note": "In r²SCAN another form, within 0.05 J/m² of this one, resists 6% less.", "r²SCAN": 2.12, "PBEsol": 2.13, "LAK": 2.1}, {"member": "asymmetric 60° boundary (1 2 0)/(-1 5 0)", "r²SCAN": 1.95, "PBEsol": 1.96, "LAK": 1.91}, {"member": "asymmetric 61° boundary (2 4 -3)/(-1 -5 3)", "r²SCAN": 2.13, "PBEsol": 2.12, "LAK": 2.09}, {"member": "asymmetric 67° boundary (-1 3 -1)/(-2 0 1)", "note": "In r²SCAN another form, within 0.01 J/m² of this one, resists 13% more.", "r²SCAN": 2.03, "PBEsol": 2.03, "LAK": 2.0}, {"member": "asymmetric 77° boundary (-7 1 5)/(0 1 -2)", "note": "In r²SCAN another form, within 0.01 J/m² of this one, resists 8% more.", "r²SCAN": 2.36, "PBEsol": 2.35, "LAK": 2.33}, {"member": "asymmetric 82° boundary (-1 3 -2)/(-1 0 1)", "note": "Fewer than two of the independent searches ended on a form that r²SCAN puts within 0.03 J/m² of this one, so a lower one may well exist. In r²SCAN another form, within 0.04 J/m² of this one, resists 14% more.", "r²SCAN": 2.01, "PBEsol": 2.01, "LAK": 1.97}, {"member": "asymmetric 96° boundary (1 1 -3)/(-1 2 0)", "note": "Fewer than two of the independent searches ended on a form that r²SCAN puts within 0.03 J/m² of this one, so a lower one may well exist.", "r²SCAN": 2.33, "PBEsol": 2.32, "LAK": 2.29}, {"member": "asymmetric 103° boundary (1 3 -3)/(2 0 -3)", "note": "In r²SCAN another form, within 0.03 J/m² of this one, resists 8% more.", "r²SCAN": 1.44, "PBEsol": 1.44, "LAK": 1.42}, {"member": "asymmetric 105° boundary (3 -1 -4)/(-1 -5 4)", "r²SCAN": 2.43, "PBEsol": 2.43, "LAK": 2.39}, {"member": "asymmetric 107° boundary (3 1 -7)/(-1 -5 7)", "note": "In r²SCAN another form, within 0.04 J/m² of this one, resists 11% more.", "r²SCAN": 1.98, "PBEsol": 1.98, "LAK": 1.96}], "agreement": {"margin": 0.07, "all methods": {"on_each_member's_sign": {"agree": 13, "disagree": 0}, "on_each_pair's_order": {"agree": 59, "disagree": 0, "too_close_to_tell": 19}}, "PBEsol against r²SCAN": {"on_each_member's_sign": {"agree": 13, "disagree": 0}, "on_each_pair's_order": {"agree": 60, "disagree": 0, "too_close_to_tell": 18}, "mean_difference": 0.000769, "mean_absolute_difference_as_percent_of_the_mean_size": 0.3, "mean_absolute_difference_in_changes_between_members_as_percent_of_their_mean_size": 3.4}, "LAK against r²SCAN": {"on_each_member's_sign": {"agree": 13, "disagree": 0}, "on_each_pair's_order": {"agree": 61, "disagree": 0, "too_close_to_tell": 17}, "mean_difference": -0.0292, "mean_absolute_difference_as_percent_of_the_mean_size": 1.4, "mean_absolute_difference_in_changes_between_members_as_percent_of_their_mean_size": 4.3}}}, {"quantity": "the energy, in J/m²", "methods_and_checks": ["Plane-wave DFT, of one flat boundary in a small repeat, which r²SCAN relaxed from learned potentials' proposals. A resistance is from the Landauer transmission, and leaves out the perfect crystals' ballistic one. We found no usable measurement of the resistance of a boundary or fault in such a compound. On elemental metals' clean boundaries this method missed its lab check, as in earlier studies, since real polycrystals resisted up to several times as much. These energies haven't been compared with measurements."], "members": [{"member": "asymmetric 22° boundary (-1 0 -5)/(1 0 2)", "r²SCAN": 1.47, "PBEsol": 1.54, "RPBE": 1.36}, {"member": "asymmetric 30° boundary (-1 -5 7)/(1 -7 5)", "r²SCAN": 1.39, "PBEsol": 1.52, "RPBE": 1.31}, {"member": "asymmetric 31° boundary (-1 1 -5)/(2 -1 4)", "r²SCAN": 1.53, "PBEsol": 1.61, "RPBE": 1.41}, {"member": "asymmetric 38° boundary (-1 0 -2)/(-3 0 -1)", "note": "In r²SCAN another form, within 0.05 J/m² of this one, resists 6% less.", "r²SCAN": 1.33, "PBEsol": 1.36, "RPBE": 1.22}, {"member": "asymmetric 60° boundary (1 2 0)/(-1 5 0)", "r²SCAN": 0.94, "PBEsol": 0.95, "RPBE": 0.86}, {"member": "asymmetric 61° boundary (2 4 -3)/(-1 -5 3)", "r²SCAN": 1.41, "PBEsol": 1.5, "RPBE": 1.31}, {"member": "asymmetric 67° boundary (-1 3 -1)/(-2 0 1)", "note": "In r²SCAN another form, within 0.01 J/m² of this one, resists 13% more.", "r²SCAN": 1.24, "PBEsol": 1.26, "RPBE": 1.14}, {"member": "asymmetric 77° boundary (-7 1 5)/(0 1 -2)", "note": "In r²SCAN another form, within 0.01 J/m² of this one, resists 8% more.", "r²SCAN": 1.56, "PBEsol": 1.67, "RPBE": 1.46}, {"member": "asymmetric 82° boundary (-1 3 -2)/(-1 0 1)", "note": "Fewer than two of the independent searches ended on a form that r²SCAN puts within 0.03 J/m² of this one, so a lower one may well exist. In r²SCAN another form, within 0.04 J/m² of this one, resists 14% more.", "r²SCAN": 1.03, "PBEsol": 1.03, "RPBE": 0.94}, {"member": "asymmetric 96° boundary (1 1 -3)/(-1 2 0)", "note": "Fewer than two of the independent searches ended on a form that r²SCAN puts within 0.03 J/m² of this one, so a lower one may well exist.", "r²SCAN": 1.43, "PBEsol": 1.59, "RPBE": 1.36}, {"member": "asymmetric 103° boundary (1 3 -3)/(2 0 -3)", "note": "In r²SCAN another form, within 0.03 J/m² of this one, resists 8% more.", "r²SCAN": 1.09, "PBEsol": 1.17, "RPBE": 1.03}, {"member": "asymmetric 105° boundary (3 -1 -4)/(-1 -5 4)", "r²SCAN": 1.46, "PBEsol": 1.55, "RPBE": 1.36}, {"member": "asymmetric 107° boundary (3 1 -7)/(-1 -5 7)", "note": "In r²SCAN another form, within 0.04 J/m² of this one, resists 11% more.", "r²SCAN": 1.34, "PBEsol": 1.44, "RPBE": 1.25}], "agreement": {"margin": 0.03, "all methods": {"on_each_member's_sign": {"agree": 13, "disagree": 0}, "on_each_pair's_order": {"agree": 68, "disagree": 1, "too_close_to_tell": 9}}, "PBEsol against r²SCAN": {"on_each_member's_sign": {"agree": 13, "disagree": 0}, "on_each_pair's_order": {"agree": 68, "disagree": 1, "too_close_to_tell": 9}, "mean_difference": 0.0746, "mean_absolute_difference_as_percent_of_the_mean_size": 5.6, "mean_absolute_difference_in_changes_between_members_as_percent_of_their_mean_size": 25.1}, "RPBE against r²SCAN": {"on_each_member's_sign": {"agree": 13, "disagree": 0}, "on_each_pair's_order": {"agree": 71, "disagree": 0, "too_close_to_tell": 7}, "mean_difference": -0.0931, "mean_absolute_difference_as_percent_of_the_mean_size": 7.0, "mean_absolute_difference_in_changes_between_members_as_percent_of_their_mean_size": 8.9}}}]}